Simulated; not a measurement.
{"formula": "Sc2O3", "space_group": "Ia-3", "property": "point defect", "of": {"defect": "P on O's site"}, "method": {"name": "DD-RSH-CAM supercell at one k-point, with the atoms relaxed from where r²SCAN left them after a search in PBEsol, and corrected for its size, with r²SCAN's changes of energy in a larger supercell of 160 atoms", "program": "VASP 6.6.1, with our DFT code for the band gap and the permittivities, and pydefect 0.10.1 for the correction", "known_error": "This sort of defect wasn't checked systematically, but donors' levels deeper than 0.1 eV were 0.4 eV from measured ones on average, and anion vacancies' 0.2 eV; those tests had no larger supercell and no relaxation in the hybrid. This method failed a later check on impurities of many sorts, though it would have passed without the cases in Ge. It missed 6 of 24 measured levels, and we allowed at most a fifth. With each missed one put at a band edge, it was off by 19% of the gap on average, and a guess of mid-gap by 28%. That leaves out 82 more, which it hadn't settled or hadn't been run for. Of the 17 in hosts other than Ge it missed 3, and was off by 14%, against that guess's 25%."}, "notes": ["In our tests on nine oxides of Zn, Cd or main-group metals, DD-RSH-CAM's gap was always wider than the measured one, by 0.7 eV on average. So this gap may be too wide, and levels may lie nearer one edge or both than is given.", "The remaining notes are on the crystal's structure and ground state.", "The gap in r²SCAN is typically 20 to 30% too narrow, by our tests."], "caution": "Some of these results are doubtful; see the notes after them.", "structure": {"cell": {"a": 9.836}, "sites": [["Sc", "8a", 0, 0, 0], ["Sc", "24d", 0.2859, 0, 0.25], ["O", "48e", 0.0955, 0.1415, 0.6312]], "relaxed_in": "r²SCAN", "starting_structure": "a measured one from the Crystallography Open Database"}, "values": {"host_band_gap_eV": 7.29, "stable_charges": [3, 1, -1], "further_charges_may_be_stable": true, "transition_levels": [{"charges": "+3/+1", "above_valence_band_eV": 3.44, "below_conduction_band_eV": 3.85}, {"charges": "+1/-1", "above_valence_band_eV": 4.52, "below_conduction_band_eV": 2.77}]}, "ground_state": {"method": "r²SCAN", "program": "our DFT code", "energy_above_hull_meV_per_atom": 0, "magnetic_order": "none"}, "notes_on_the_results": {"notes": ["Charges from +3 to −1 were calculated, in a supercell of 80 atoms whose images lie 9.8 Å apart. There, at one mean-value k-point, away from Γ, VASP relaxed 38 defect structures with PBEsol, and then, with r²SCAN, the best at each charge that the defect held. A relaxation stops, often at its first step in the second functional, once it is predicted to gain under 4 meV more in the first or 8 meV in the second, and that gain is counted. One that runs out of steps may have up to 50 meV left. The size correction (after Kumagai and Oba) uses a static permittivity of 15.6.", "VASP then relaxed the perfect cell and five of the defect's structures in DD-RSH-CAM, on the same lattice. The perfect cell's atoms moved by up to 0.02 Å, which gained 0.05 eV, and the defect's structures were given the same moves beforehand. The valence-band top is the perfect cell's highest level, moved by r²SCAN's step from its k-point to the true top. The gap of 7.29 eV is DD-RSH-CAM's by our DFT code on r²SCAN's structure, plus the 0.05 eV by which relaxing widened it at the cell's k-point. DD-RSH-CAM's share of exact exchange falls from 100% at short range to 24% at long range, which is the inverse of the crystal's electronic permittivity, and is half way between at 0.3 Å.", "With r²SCAN, VASP also relaxed the states that are stable or nearly so in a larger supercell, of 160 atoms whose images lie 13.9 Å apart, and corrected them likewise. That changed their energies by +0.14 eV at +3, +0.02 eV at +2, −0.04 eV at +1, −0.06 eV at 0 and −0.04 eV at −1. DD-RSH-CAM wasn't run in that cell, and its energies at those charges are given the same changes.", "As the Fermi level rises through the gap, the defect's charge goes from +3 to +1, then −1. (+3/+1) lies 3.44 eV above the valence-band top and 3.85 eV below the conduction-band bottom. It takes more than one electron at once (negative U), and there the charge +2 lies 0.46 eV higher. (+1/−1) lies 4.52 eV above the valence-band top and 2.77 eV below the conduction-band bottom. It takes more than one electron at once (negative U), and there the charge 0 lies 0.24 eV higher.", "Counting from the valence-band top, the study from r²SCAN's energies, in HSE06's gap of 5.7 eV, has (+3/+1) at 2.39 eV; (+1/−1) at 3.48 eV. That puts (+3/+1) 3.31 eV and (+1/−1) 2.21 eV below HSE06's conduction-band bottom.", "At a charge of −1, it has 4 Sc at 2.31 to 2.56 Å and 1 O at 2.64 Å, where O had 4 Sc at 2.08 to 2.15 Å, and lies 0.5 Å off the site. At a charge of +1, it has 1 O at 1.72 Å, where O had 4 Sc at 2.08 to 2.15 Å (of which 4 Sc are now 2.34 to 3.10 Å away), and lies 0.9 Å off the site. At a charge of +3, it has 2 O at 1.63 Å, where O had 4 Sc at 2.08 to 2.15 Å (of which 4 Sc are now 2.54 to 3.68 Å away), and lies 1.4 Å off the site, and one O atom has moved 0.7 Å towards the defect's site.", "The defect's own relaxation in DD-RSH-CAM gained 0.09 eV at +3, 0.06 eV at +2, 0.05 eV at +1, 0.02 eV at 0 and 0.03 eV at −1.", "The following capture's numbers are only for information, and aren't settled, since one of its two states isn't counted as stable. At a charge of −1 the defect can capture a hole from the valence-band top, which frees 4.28 eV. The atoms then move, by 1.8 amu^½ Å in mass-weighted distance, and give 1.02 eV to phonons, so the emission peaks at 3.26 eV. Of that relaxation, 0.34 eV is the correction for the cell's size, mostly for the ions' polarisation beyond it. The motion and its forces are only those within the cell. By the forces that set off that motion, the phonons' mean energy is 69 meV, and so the Huang–Rhys factor is 15. That makes the band 0.62 eV wide at half its height in the cold, and 0.67 eV at 300 K. The two states' parabolas cross 2.6 eV up, which is the classical barrier to capture without light. Any error in DD-RSH-CAM's gap passes into these energies. This capture is at the level (0/−1), 4.28 eV above the valence-band top and 3.00 eV below the conduction-band bottom. That isn't among the levels above, since the state at a charge of 0 misses being stable by 0.24 eV where it comes nearest. In that state, with one unpaired electron and 69% of the atoms' spin on one P and one O, it has 4 Sc at 2.32 to 2.73 Å and 1 O at 2.33 Å, where O had 4 Sc at 2.08 to 2.15 Å, and lies 0.6 Å off the site.", "No charge more positive than +3 was calculated, though it may reach one, so a level may be missing. Only the nearest neighbours are listed, so longer bonds may be left out.", "The functionals r²SCAN, HSE06 and DD-RSH-CAM agree that this defect can turn positive (a donor level) or negative (an acceptor level), and that it is stable at a charge of +3, +1 and −1. A level counts here however deep it is, and needn't dope the crystal. Further charges may be stable in each. Of the levels that can be compared, (+3/+1) differs most: r²SCAN, HSE06 and DD-RSH-CAM put it 42%, 45% and 47% of the way up their gaps, and differ by 5% of the gap. These results aren't independent: each hybrid starts from r²SCAN's structures and spins and tries no other charge, and r²SCAN takes HSE06's band edges.", "The remaining notes are on the crystal's structure and ground state.", "Only estimates put some other structures of this formula higher, so one may still be lower. They rest partly on a stored DFT result in ABINIT's r²SCAN, shifted by a fit to the scale of our DFT code's r²SCAN, and partly on a structure that a learned potential relaxed, and DFT didn't."]}, "run_times": {"this_property": ["Our DFT code, r²SCAN DFPT permittivity and Born charges with their ground state (40 atoms, 3×3×3 k-mesh, further k-points of its own for the field's response): 35 s on 16 vCPUs (AMD EPYC).", "Our DFT code, RPA@r²SCAN dielectric matrix at one q-point with its ground state (40 atoms, 1 k-point, 1,985 empty bands, 150 eV screening cutoff): 77 s on 16 vCPUs (Intel Xeon).", "Our DFT code, DD-RSH-CAM single point (40 atoms, 3×3×3 k-mesh): 1.9 min on 16 vCPUs (AMD EPYC).", "Our DFT code, DD-RSH-CAM's screened stand-in single point with band energies (40 atoms, 3×3×3 k-mesh, bands at 3 k-points): 4.7 min on 16 vCPUs (Intel Xeon).", "Our DFT code, r²SCAN single point (40 atoms, 3×3×3 k-mesh): 9 s on 4 vCPUs (AMD EPYC).", "Our DFT code, HSE06 single point with band energies (40 atoms, 3×3×3 k-mesh, bands at 3 k-points): 2.1 min on 16 vCPUs (AMD EPYC).", "Our DFT code, r²SCAN single point with band energies (40 atoms, 4×4×4 k-mesh, bands at 4 k-points): 6 s on 16 vCPUs (AMD EPYC).", "Our DFT code, r²SCAN DFPT Γ-point phonons, permittivity and Born charges with their ground state (40 atoms, 3×3×3 k-mesh, further k-points of its own for the field's response): 77 s on 16 vCPUs (AMD EPYC).", "pydefect, finite-size charge corrections, 48 runs: 2 to 4 s each on 4 vCPUs, summing to 2.0 min.", "Its runs, timed or not, include those on the perfect crystal, and the semilocal search for the defect's structures."]}}